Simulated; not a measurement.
{"material": "amorphous Ti₅₀Al₂₀Te₃₀ oxide", "family": "optical oxide films and glasses", "design": {"base": "Ti", "second": "Al", "second_percent": 20, "third": "Te", "third_percent": 30, "fourth": null, "fourth_percent": 0}, "nominal_atomic_percent": {"Al": 6.9, "O": 65.52, "Te": 10.34, "Ti": 17.24}, "method": "One cell of this glass, which learned potentials quenched from the melt and DFT then relaxed. One cell's values scatter about the glass's. Springs kept the hot anions from pairing. So fast a quench leaves more disorder than a real glass has, and the composition may really crystallise or unmix. VASP then calculated the cells in r²SCAN+rVV10 at one k-point, without spin. A learned potential proposes how the ions follow a strain or a field, and directions in which it slides are pinned. That can leave one cell's modulus a fifth too high. The moduli are Voigt's averages, an upper bound. Neighbours are counted within 1.32 times the cation's usual distance to its three nearest anions, and their means are over the cations. The mean bond length averages each kind of bond's median. The formation energy is from the elements' crystals and molecules, with no correction. The electrons' responses are plain r²SCAN's. The spectrum is of independent electrons on a finer mesh, with the empty bands raised by HSE06's shift. Tauc's line is fitted where α is 30,000 to 200,000 per cm, and no gap is given where it ends well below the cells' lowest transitions. The index is at 633 nm, from ε∞ in a finite field, with that spectrum's dispersion.", "check_against_measurements": {"summary": "Against measurements on dense films and bulk glasses of oxides and oxynitrides, this method's mean error, and its root-mean-square error in a change, were: density 1% low and 5% (45 cases); Young's modulus 18% low and 21% (29 cases); index 1% high and 3% (34 cases); dielectric constant κ 3% low and 37% (76 cases); Tauc gap 13% low and 23% (31 cases, and 1 with no value). Over amorphous materials of all sorts, they were 1% high and 2% for 50 bond lengths, and 1% high and 13% for 53 coordination numbers. No formation energy or thermal conductivity was compared.", "properties": {"density": {"bar": "met", "least_change_taken_as_resolved": "12%"}, "Young's modulus": {"bar": "missed, with an error in a change of 21% (23% among films), against a bar of 11% and 64% for predicting no change", "least_change_taken_as_resolved": "26%"}, "refractive index": {"bar": "missed, with an error in a change of 4.1% among films, against a bar of 3.5% and 19% for predicting no change", "least_change_taken_as_resolved": "7%"}, "dielectric constant κ": {"bar": "missed, with an error in a change of 37% (45% among films), against a bar of 15% and 90% for predicting no change", "least_change_taken_as_resolved": "57%"}, "Tauc gap": {"bar": "missed, with an error in a change of 23%, against a bar of 9% and 39% for predicting no change", "least_change_taken_as_resolved": "26%"}, "mean bond length": {"bar": "missed, with an error in a change of 2.7% among films, against a bar of 2% and 22% for predicting no change", "least_change_taken_as_resolved": "4%"}, "mean coordination number": {"bar": "missed, with an error in a change of 13% (15% among films), against a bar of 10% and 69% for predicting no change", "least_change_taken_as_resolved": "17%"}}}, "atoms_in_the_cell": {"Al": 8, "O": 66, "Te": 10, "Ti": 17}, "density_g_per_cm3": 4.255, "youngs_modulus_gpa": 87.964, "mean_coordination": 4.886, "mean_bond_length_angstrom": 1.898, "formation_energy_ev_per_atom": -2.624, "static_dielectric_constant": 21.324, "refractive_index": 2.154, "tauc_gap_ev": 3.908, "bulk_modulus_gpa": 60.943, "shear_modulus_gpa": 34.922, "electronic_dielectric_constant": 4.396, "hse06_gap_between_levels_at_gamma_ev": 3.849, "failures": [], "structure_from_the_learned_potential": {"cubic_cell_side_angstrom": 10.926, "positions_angstrom": {"Al": [[7.956, 7.017, 5.099], [4.232, 8.921, 9.978], [7.203, 1.313, 7.185], [7.805, 10.343, 4.294], [10.726, 2.913, 6.793], [4.238, 5.277, 7.293], [7.189, 4.273, 6.689], [5.544, 3.302, 9.129]], "O": [[1.214, 5.531, 10.056], [3.527, 4.951, 5.706], [10.357, 9.989, 6.975], [7.134, 5.496, 5.489], [4.586, 10.405, 9.045], [10.402, 2.998, 3.309], [7.628, 8.837, 1.035], [8.456, 7.404, 6.892], [10.36, 1.542, 5.579], [8.952, 8.849, 8.84], [8.477, 0.875, 3.554], [8.47, 1.599, 10.728], [2.628, 8.279, 9.75], [9.764, 3.93, 5.632], [5.56, 4.148, 7.48], [5.591, 2.408, 0.072], [7.663, 3.703, 0.737], [9.548, 5.473, 2.114], [4.293, 9.797, 0.636], [1.398, 7.625, 3.939], [0.976, 4.843, 4.085], [9.91, 2.424, 8.378], [3.948, 9.701, 6.343], [9.773, 6.59, 4.695], [8.299, 4.72, 8.095], [1.382, 1.328, 2.586], [5.366, 4.834, 10.049], [7.076, 2.508, 8.674], [3.584, 6.11, 0.843], [1.769, 6.739, 6.532], [1.789, 10.796, 9.129], [8.549, 8.823, 4.91], [4.635, 6.97, 7.406], [1.097, 1.674, 7.323], [10.902, 10.065, 4.269], [0.714, 4.32, 7.279], [5.773, 4.994, 2.548], [7.775, 0.028, 5.955], [5.51, 1.063, 6.789], [3.043, 1.138, 0.507], [1.077, 6.57, 1.57], [4.39, 1.075, 2.83], [5.328, 7.711, 2.056], [3.217, 1.449, 5.387], [1.336, 9.831, 0.863], [5.43, 7.691, 10.145], [2.998, 4.953, 8.544], [9.758, 4.441, 10.361], [6.326, 0.121, 0.397], [8.133, 3.797, 3.566], [9.798, 7.093, 0.061], [7.301, 6.213, 0.706], [10.543, 6.692, 8.368], [4.233, 2.058, 9.094], [7.629, 2.633, 6.027], [9.915, 8.366, 2.436], [5.983, 7.736, 4.959], [1.439, 2.785, 9.823], [7.58, 6.753, 3.198], [3.019, 3.384, 3.33], [1.137, 3.992, 1.187], [3.59, 6.469, 3.6], [6.445, 10.055, 3.208], [8.1, 0.162, 8.294], [6.598, 9.08, 7.386], [10.407, 0.119, 9.952]], "Te": [[7.085, 1.892, 1.146], [8.72, 6.802, 8.72], [4.341, 2.388, 4.206], [2.664, 7.367, 2.08], [0.589, 10.924, 5.846], [3.826, 0.472, 7.259], [2.564, 4.239, 10.437], [2.658, 0.054, 2.017], [1.024, 9.274, 9.998], [8.576, 10.526, 10.036]], "Ti": [[1.22, 3.177, 2.79], [10.573, 8.244, 4.032], [8.712, 3.356, 9.397], [5.445, 6.223, 0.236], [8.633, 7.409, 1.487], [8.391, 9.43, 6.987], [10.018, 4.837, 4.092], [4.588, 0.818, 10.469], [8.867, 2.328, 4.485], [10.732, 5.545, 0.579], [1.206, 5.775, 8.006], [7.582, 4.889, 2.159], [5.623, 6.616, 3.465], [5.232, 8.364, 6.523], [2.239, 5.952, 4.964], [6.026, 9.475, 1.606], [0.657, 1.417, 9.042]]}}, "structure_relaxed_by_dft": {"cubic_cell_side_angstrom": 10.947, "positions_angstrom": {"Al": [[7.962, 7.023, 5.117], [4.244, 8.94, 10.012], [7.228, 1.316, 7.199], [7.829, 10.365, 4.29], [10.742, 2.921, 6.806], [4.241, 5.282, 7.309], [7.194, 4.282, 6.714], [5.574, 3.305, 9.167]], "O": [[1.217, 5.539, 10.081], [3.529, 4.966, 5.717], [10.376, 9.996, 6.95], [7.138, 5.511, 5.519], [4.605, 10.424, 9.073], [10.419, 3.009, 3.326], [7.647, 8.846, 1.018], [8.492, 7.428, 6.905], [10.375, 1.546, 5.588], [8.98, 8.876, 8.856], [8.491, 0.886, 3.558], [8.491, 1.601, 10.736], [2.633, 8.312, 9.776], [9.776, 3.935, 5.643], [5.568, 4.158, 7.515], [5.644, 2.408, 0.048], [7.687, 3.721, 0.732], [9.561, 5.465, 2.119], [4.303, 9.816, 0.646], [1.375, 7.63, 3.976], [0.975, 4.858, 4.092], [9.925, 2.447, 8.379], [3.964, 9.728, 6.37], [9.768, 6.593, 4.707], [8.311, 4.741, 8.106], [1.375, 1.323, 2.561], [5.38, 4.842, 10.088], [7.106, 2.516, 8.68], [3.592, 6.13, 0.853], [1.773, 6.762, 6.567], [1.784, 10.813, 9.137], [8.535, 8.833, 4.928], [4.656, 6.971, 7.425], [1.089, 1.676, 7.334], [10.859, 10.095, 4.264], [0.723, 4.337, 7.258], [5.776, 5.011, 2.556], [7.81, 0.032, 5.954], [5.537, 1.036, 6.82], [3.072, 1.138, 0.514], [1.082, 6.57, 1.599], [4.368, 1.078, 2.831], [5.339, 7.724, 2.075], [3.245, 1.449, 5.392], [1.336, 9.885, 0.838], [5.451, 7.72, 10.204], [2.993, 4.959, 8.559], [9.783, 4.448, 10.379], [6.35, 0.129, 0.401], [8.127, 3.79, 3.577], [9.825, 7.094, 0.082], [7.311, 6.22, 0.727], [10.553, 6.698, 8.385], [4.262, 2.053, 9.123], [7.648, 2.645, 6.052], [9.921, 8.345, 2.473], [5.992, 7.748, 4.971], [1.451, 2.815, 9.806], [7.588, 6.749, 3.212], [2.999, 3.388, 3.361], [1.134, 3.993, 1.182], [3.575, 6.48, 3.599], [6.474, 10.075, 3.198], [8.122, 0.161, 8.296], [6.62, 9.092, 7.385], [10.41, 0.119, 9.915]], "Te": [[7.129, 1.912, 1.131], [8.737, 6.839, 8.722], [4.333, 2.39, 4.196], [2.672, 7.369, 2.08], [0.565, 10.943, 5.815], [3.853, 0.474, 7.281], [2.564, 4.251, 10.444], [2.663, 0.052, 2.013], [1.03, 9.3, 10.013], [8.598, 10.556, 10.034]], "Ti": [[1.211, 3.166, 2.78], [10.581, 8.247, 4.072], [8.733, 3.38, 9.402], [5.46, 6.234, 0.253], [8.647, 7.412, 1.492], [8.418, 9.46, 6.98], [10.055, 4.845, 4.11], [4.617, 0.813, 10.497], [8.87, 2.335, 4.502], [10.756, 5.55, 0.592], [1.198, 5.784, 8.023], [7.588, 4.888, 2.183], [5.623, 6.634, 3.484], [5.242, 8.379, 6.543], [2.228, 5.971, 4.989], [6.053, 9.493, 1.593], [0.668, 1.421, 9.047]]}}, "run_times": ["melt and quench on the learned potential PET-MAD-S 1.6, 6 runs (96 to 101 atoms): 4,195 to 7,969 s each on 4 vCPUs (AMD EPYC, Intel Xeon).", "r²SCAN+rVV10 relaxation in VASP, 6 runs (96 to 101 atoms): 754 to 5,661 s each on 16 vCPUs (AMD EPYC, Intel Xeon).", "r²SCAN response to a field in VASP, 4 runs (96 to 101 atoms): 793 to 1,980 s each on 16 vCPUs (AMD EPYC, Intel Xeon).", "r²SCAN+rVV10 force constants in VASP, 4 runs (96 to 101 atoms): 547 to 1,078 s each on 16 vCPUs (AMD EPYC, Intel Xeon).", "r²SCAN+rVV10 elastic constants in VASP, 6 runs (96 to 101 atoms): 702 to 1,360 s each on 16 vCPUs (AMD EPYC, Intel Xeon).", "HSE06 levels in VASP, 4 runs (96 to 101 atoms): 218 to 634 s each on 16 vCPUs (AMD EPYC, Intel Xeon).", "r²SCAN optical spectrum in VASP, 4 runs (96 to 101 atoms): 482 to 919 s each on 16 vCPUs (AMD EPYC, Intel Xeon)."]}